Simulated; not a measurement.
{"material": "amorphous Zr₃₇La₃₁Al₂₅Nb₇ oxide", "nominal_atomic_percent": {"Al": 9.07, "La": 11.25, "Nb": 2.54, "O": 63.7, "Zr": 13.43}, "how_its_cells_were_made": "The learned potential PET-MAD-S 1.6 cooled 6 melts of about 99 atoms (starting temperature 3800 to 4500 K) at 84 to 98 K/ps, with its pressure corrected to DFT's, to 45% of their starting temperature, and then to 300 K in a few ps. VASP, in r²SCAN+rVV10 without spin, then relaxed each glass's atoms and volume at 0 K. Springs kept the hot anions from pairing. So fast a quench leaves more disorder than a real glass has, and the composition may really crystallise or unmix.", "cells": 6, "density": {"method": "The volume that VASP's r²SCAN+rVV10 gave after the learned potential's quench.", "known_error": "It was 4% from the measured density (root mean square) in 45 oxide glasses and dense films.", "g_per_cm3": 5.26}, "thermal_conductivity": {"method": "Calculated by the harmonic theory of Allen and Feldman, in r²SCAN+rVV10 without spin, by our plane-wave PAW DFT code. That relaxed each cell's atoms again at its volume, to 0.003 eV/Å, and found its force constants by perturbation theory, at 500 eV and Γ. They were interpolated to 4×4×4 wavevectors, with the long-ranged forces of the Born charges. A mode's diffusivity sums its couplings to the others by the heat flux, and we gave that sum's delta function a Gaussian's standard deviation of 1.1 meV, which is four spacings of the lower half of the modes. The modes have Bose–Einstein statistics, and the structure is frozen at every temperature. Anharmonicity, the long free paths of sound waves, any electrons' heat and a film's interfaces are left out.", "known_error": "It usually reads low, and it failed its check on films. For about 55 bulk oxide glasses at room temperature, it gave a median 0.8 of the measured value, and 0.65 to 1.1 for eight in ten. About a quarter of those were measured as diffusivities, which we multiplied by our own heat capacities. For 19 oxide and nitride films the median was 0.8 too, but that range was 0.5 to 1.6, and it predicted the changes between one laboratory's films no better than assuming none. In–Zn and In–Ga–Zn oxides read 0.45 to 0.75, and no oxide of Hf or Zr could be checked. Other temperatures are nearly unchecked, and the cold values can be much lower still, as Si₃N₄'s was at 100 K.", "numerical_tests": "In tests on three to fourteen oxide cells each, other k-points, a higher cutoff or HSE06 moved the value at 300 K by under 2%. Twice the atoms moved Al₂O₃'s by 2%, and SiO₂'s by −1 ± 8%. VASP's force constants, with our own sum, agreed within 3% in two cells.", "at_300_k_w_per_m_k": 0.837, "its_standard_error_over_the_cells": 0.01, "by_cell_at_300_k_w_per_m_k": {"1": 0.838, "2": 0.823, "3": 0.819, "4": 0.832, "5": 0.893, "6": 0.819}, "thermal_diffusivity_at_300_k_mm2_per_s": 0.362, "by_temperature_w_per_m_k": {"100 K": 0.402, "150 K": 0.569, "200 K": 0.69, "250 K": 0.776, "300 K": 0.837, "400 K": 0.913, "500 K": 0.955, "600 K": 0.98}}, "minimum_thermal_conductivity": {"method": "Cahill and Pohl's formula, for comparison, with the speeds of sound from Voigt's averages of VASP's r²SCAN+rVV10 elastic constants. For those a learned potential proposed how the ions follow a strain.", "known_error": "For about 75 oxides and nitrides, the value at 300 K was a median 1.0 times the measured one, and 0.7 to 1.6 for eight in ten. Such cells' Young's moduli average about a fifth under the measured ones, so the speeds are probably a tenth low.", "longitudinal_and_transverse_speeds_km_per_s": [5.63, 2.91], "at_300_k_w_per_m_k": 0.98, "at_high_temperature_w_per_m_k": 1.1}, "thermodynamics": {"method": "Our harmonic sums over the same r²SCAN+rVV10 modes of our DFT code, at constant volume.", "known_error": "They weren't checked against measurements. They leave out anharmonicity, expansion, the glass transition and the configurational entropy.", "heat_capacity_j_per_g_k": {"100 K": 0.18, "150 K": 0.274, "200 K": 0.346, "250 K": 0.4, "300 K": 0.44, "400 K": 0.49, "500 K": 0.519, "600 K": 0.536}, "vibrational_entropy_at_300_k_j_per_k_and_mole_of_atoms": 19.7, "zero_point_energy_mev_per_atom": 68.4}, "vibrations": {"method": "Our sums over the same harmonic r²SCAN+rVV10 modes and Allen–Feldman diffusivities of our DFT code, with the cells pooled. A participation ratio is 1 where all atoms share a mode's energy equally.", "known_error": "They weren't checked against measurements. In four cells of various glasses, VASP's wavenumbers agreed within about 5 cm⁻¹ (root mean square). So small a cell describes the lowest band poorly, and overstates a localised mode's participation ratio.", "columns": ["per cent of the modes", "their mean diffusivity in mm²/s", "per cent of the conductivity at 300 K", "their mean participation ratio at Γ", "per cent of the infrared intensity at Γ, by the Born charges of every cell"], "by_wavenumber_per_cm": {"0 to 50": [1.4, 0.945, 5.0, 0.1, 0.1], "50 to 100": [7.1, 0.512, 13.2, 0.2, 1.3], "100 to 150": [9.3, 0.415, 13.8, 0.27, 2.7], "150 to 200": [8.8, 0.371, 11.2, 0.39, 4.9], "200 to 250": [8.8, 0.348, 10.1, 0.42, 7.4], "250 to 300": [8.6, 0.328, 8.9, 0.44, 9.7], "300 to 350": [8.3, 0.325, 8.1, 0.42, 12.2], "350 to 400": [7.5, 0.327, 6.8, 0.4, 10.9], "400 to 450": [7.0, 0.326, 6.0, 0.38, 9.7], "450 to 500": [6.7, 0.298, 4.8, 0.35, 9.4], "500 to 550": [5.3, 0.302, 3.5, 0.33, 8.1], "550 to 600": [4.3, 0.309, 2.7, 0.29, 4.8], "600 to 650": [3.8, 0.286, 2.0, 0.27, 4.6], "650 to 700": [3.6, 0.257, 1.5, 0.24, 3.9], "700 to 750": [3.3, 0.234, 1.1, 0.18, 3.6], "750 to 800": [2.9, 0.2, 0.8, 0.16, 2.9], "800 to 850": [2.1, 0.163, 0.4, 0.11, 2.3], "850 to 900": [1.0, 0.085, 0.1, 0.06, 1.1], "900 to 950": [0.3, 0.048, 0.0, 0.03, 0.5]}}, "dielectric_response": {"method": "Perturbation theory in r²SCAN+rVV10 by our DFT code, on a shifted 2×2×2 mesh, with the ions' part from the harmonic modes at Γ. One soft mode can dominate that part in a cell, so these are medians over every cell.", "known_error": "These weren't themselves checked against measurements. In 356 oxide cells both constants were a median 2% above those of a method in VASP, whose static constant erred by about 25% against measured oxides. That one was 1.6 to 1.8 times too high for five of nine films with much La or Zr, and only 0.4 to 0.6 of the four highest measured constants, those of Nb₂O₅, SrTa₂O₆, LaLuO₃ and a bismuth borate.", "electronic_dielectric_constant": 4.1, "static_dielectric_constant": 20.2, "mean_born_charges_e": {"Al": 2.87, "La": 4.18, "Nb": 5.76, "O": -2.42, "Zr": 4.97}}, "run_times": ["r²SCAN+rVV10 relaxation, perturbation theory with a field and Allen–Feldman sums in our DFT code, 6 runs (96 to 102 atoms): 430 to 610 s each on 16 vCPUs (AMD EPYC)."]}